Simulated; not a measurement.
{"reaction": "GaMe2(NiPr2) → GaMe2 + NiPr2", "what": "Loss of NiPr2 from (diisopropylamido)dimethylgallium as a radical, in the gas", "ligands": {"Me": "methyl", "NiPr2": "diisopropylamido"}, "about": "Each species is calculated as one uncharged molecule in vacuum, in its lowest form found, whatever its form in a real solid, liquid or vapour. Molecules are chosen to fill series, and some have never been made.", "series": ["Loss of NiPr2 from MMe2(NiPr2) as a radical, in the gas", "Loss of X from GaMe2X as a radical, in the gas", "Loss of NiPr2 from Ga(NiPr2)Z2 as a radical, in the gas"], "method": {"program": "The DFT code, in Gaussian basis sets, with all electrons and scalar relativity (X2C).", "structures": "Shapes, conformers and spins were searched with the learned potential OrbMol-v2. The lowest few of each spin were then relaxed in PBE0-D3(BJ), which also gave the harmonic vibrations. That used x2c-TZVPPall on C and H, and the energies' basis on other atoms.", "energies": "Single points on those structures, each with a search for lower electronic states, in x2c-TZVPPall (quadruple zeta from K on) with added diffuse functions, and with no counterpoise correction. Open shells are unrestricted, and so is a singlet where that lowers it. Each species has the spin that is lowest in ωB97M-V, which is the main method. ωB97M(2) is a double hybrid.", "CCSD(T)": "On restricted Hartree–Fock orbitals, in x2c-TZVPPall, plus MP2's change on going to x2c-QZVPPall with added diffuse functions. Hf to Hg instead have cc-pwCVTZ-PP and cc-pwCVQZ-PP, with core potentials. The valence is correlated, with any shells just under it, and the rest is frozen. It isn't extrapolated to a complete basis.", "thermal_terms": "An ideal gas at 1 bar, of rigid rotors with PBE0-D3(BJ)'s unscaled harmonic vibrations. The entropy of modes under about 100 cm⁻¹ is damped by Grimme's formula. Only one conformer counts, so entropies and free energies of floppy molecules are rough. All the methods share these terms, and the spin–orbit shift.", "charges_and_bond_orders": "Intrinsic charges and spin populations come from the DFT code's own form of intrinsic atomic orbitals, and bond orders are Wiberg–Mayer indices in similar orbitals.", "spin_orbit_coupling": "Only degenerate radicals' first-order lowering is counted, from their PBE0 orbitals, or for a free atom from the DFT code's built-in PBE atom."}, "check_against_measurements": "This reaction counts as unchecked, as the check had too few cases like it. On 36 measured main-group bond enthalpies (nearly all to H, halogens or alkyls, and none of them to Ga or In), ωB97M-V is off by a mean of 10 kJ/mol (3.1%), and passes the marks that were set beforehand.", "check_of_the_search": "Of 139 random reactions that were searched again, with 2.5 times the effort and other random starts, 0 of 263 species and 2 of 32 saddles came out over 4 kJ/mol lower. The largest fall in a barrier was 41 kJ/mol (13%). The reaction enthalpies moved by a mean of 0.1 kJ/mol (0.04%). That leaves out 1 whose repeat hadn't ended.", "products_less_reactants": {"enthalpy_at_298_K_kJ_per_mol": {"ωB97M-V": 326.3, "PBE0-D3(BJ)": 311.4, "r²SCAN-D4": 300.5, "ωB97M(2)": 336.2, "CCSD(T)": 339.6}, "agreement": "The 5 values agree on its sign. They span 39 kJ/mol, or 12% of ωB97M-V's.", "its_parts_kJ_per_mol": {"ωB97M-V electronic energy": 338.9, "spin–orbit shift": 0.0, "PBE0-D3(BJ) zero-point energy": -14.7, "heating to 298 K": 2.1}, "PBE0-D3(BJ)_entropy_at_298_K_J_per_mol_K": 203, "ωB97M-V_Gibbs_energy_at_1_bar_kJ_per_mol": {"298 K": 266, "500 K": 224, "700 K": 184}, "D3(BJ)_dispersion's_part_of_PBE0's_value_kJ_per_mol": 20.5}, "the_broken_bond_in_PBE0-D3(BJ)": {"ligand": "NiPr2", "distances_Å": {"Ga–N": 1.829}, "bond_order": 1.02, "relaxed_force_constant_N_per_m": 337, "ligand's_intrinsic_charge_e": -0.27, "ligand's_Bader_charge_e": -0.54, "electronic_energy_to_part_the_unrelaxed_fragments_kJ_per_mol": 343, "their_relaxation_afterwards_kJ_per_mol": {"the rest": -2, "the ligand": -18}}, "ceilings_on_the_rate": {"method": "A rough ceiling, as no path was searched: the equilibrium constant, times the rate at which the two products would rejoin if every collision of hard spheres 5 Å across did so, and at most kT/h. A barrier to rejoining, a change of spin or the need to line up makes the real rate lower, perhaps by powers of ten. It's the forward rate alone, in the high-pressure limit, so a small molecule at a reactor's pressure can be far slower, and a surface far faster. The rates aren't checked against measurements, and an error of 10 kJ/mol changes one 8-fold at 300 °C. The methods share their entropies, whose error can be tenfold too, and isn't in the spread.", "200 °C": {"log10_of_the_rate_per_s": {"ωB97M-V": -15.6, "PBE0-D3(BJ)": -14.0, "r²SCAN-D4": -12.8, "ωB97M(2)": -16.7, "CCSD(T)": -17.1}, "spread_across_methods_in_powers_of_ten": 4.3, "in_ωB97M-V": {"set_by": "the products' parting", "ΔH_kJ_per_mol": 325, "log10_of_the_prefactor_of_exp(−ΔH/RT)_per_s": 20.2}}, "300 °C": {"log10_of_the_rate_per_s": {"ωB97M-V": -9.4, "PBE0-D3(BJ)": -8.0, "r²SCAN-D4": -7.0, "ωB97M(2)": -10.3, "CCSD(T)": -10.6}, "spread_across_methods_in_powers_of_ten": 3.6, "in_ωB97M-V": {"set_by": "the products' parting", "ΔH_kJ_per_mol": 324, "log10_of_the_prefactor_of_exp(−ΔH/RT)_per_s": 20.1}}, "400 °C": {"log10_of_the_rate_per_s": {"ωB97M-V": -5.0, "PBE0-D3(BJ)": -3.9, "r²SCAN-D4": -3.0, "ωB97M(2)": -5.8, "CCSD(T)": -6.1}, "spread_across_methods_in_powers_of_ten": 3.0, "in_ωB97M-V": {"set_by": "the products' parting", "ΔH_kJ_per_mol": 323, "log10_of_the_prefactor_of_exp(−ΔH/RT)_per_s": 20.0}}}, "species": [{"species": "GaMe2(NiPr2)", "name": "(diisopropylamido)dimethylgallium", "formula": "C8H20GaN", "spin": "singlet", "starts_relaxed": {"by the learned potential": 32, "by DFT, until clearly higher": 2}, "in_PBE0-D3(BJ)": {"bonds_to_the_centre": [{"ligand": "Me", "count": 2, "distances_Å": {"Ga–C": 1.961}, "bond_order": 0.89, "relaxed_force_constant_N_per_m": 231, "ligand's_intrinsic_charge_e": -0.3}, {"ligand": "NiPr2", "count": 1, "distances_Å": {"Ga–N": 1.829}, "bond_order": 1.02, "relaxed_force_constant_N_per_m": 337, "ligand's_intrinsic_charge_e": -0.27}], "angles_degrees": {"C–Ga–C": [123], "C–Ga–N": [115, 122]}, "centre's_charge_e": {"intrinsic": 0.86, "Bader": 1.4}, "dipole_moment_D": 0.22, "highest_filled_level_eV": -5.95, "orbital_gap_eV": 5.63, "zero_point_energy_kJ_per_mol": 700.3, "entropy_at_298_K_J_per_mol_K": 509, "strongest_harmonic_infrared_bands_[cm⁻¹,km/mol]": [[774, 67], [1225, 164], [3047, 86], [3120, 126], [3127, 104]], "atoms_Å": "Ga 0.000 0.000 0.000; C -0.800 -1.018 1.473; H -1.566 -1.705 1.106; H -1.262 -0.348 2.199; H -0.047 -1.616 1.993; C -0.091 1.953 -0.116; H -0.206 2.388 0.878; H 0.788 2.393 -0.589; H -0.964 2.245 -0.706; C 0.548 0.391 -3.313; C 1.484 -0.463 -2.467; C 2.752 0.304 -2.106; N 0.817 -1.006 -1.291; C 0.820 -2.458 -1.168; C 0.022 -3.144 -2.274; C 2.226 -3.044 -1.064; H -0.334 -0.182 -3.602; H 1.047 0.742 -4.220; H 0.215 1.270 -2.757; H 1.791 -1.308 -3.093; H 3.438 -0.330 -1.543; H 3.267 0.664 -3.000; H 2.513 1.171 -1.486; H 0.313 -2.686 -0.225; H -1.000 -2.763 -2.297; H 0.467 -2.974 -3.257; H -0.015 -4.224 -2.113; H 2.182 -4.123 -0.899; H 2.769 -2.591 -0.233; H 2.801 -2.876 -1.977"}}, {"species": "GaMe2", "name": "dimethylgallium", "formula": "C2H6Ga", "spin": "doublet", "⟨S²⟩_in_ωB97M-V": 0.752, "starts_relaxed": {"by the learned potential": 16, "by DFT, until clearly higher": 1}, "in_PBE0-D3(BJ)": {"bonds_to_the_centre": [{"ligand": "Me", "count": 2, "distances_Å": {"Ga–C": 1.987}, "bond_order": 0.91, "relaxed_force_constant_N_per_m": 194, "ligand's_intrinsic_charge_e": -0.29}], "angles_degrees": {"C–Ga–C": [119]}, "centre's_charge_e": {"intrinsic": 0.59, "Bader": 0.81}, "centre's_intrinsic_spin_population": 0.76, "dipole_moment_D": 0.6, "highest_filled_level_eV": -4.92, "orbital_gap_eV": 3.0, "zero_point_energy_kJ_per_mol": 183.1, "entropy_at_298_K_J_per_mol_K": 323, "strongest_harmonic_infrared_bands_[cm⁻¹,km/mol]": [[501, 15], [542, 47], [774, 46], [3034, 21], [3117, 23]], "atoms_Å": "Ga 0.000 0.000 0.000; C -1.288 1.513 0.033; H -2.284 1.221 0.361; H -0.901 2.288 0.702; H -1.352 1.936 -0.973; C 1.880 0.365 -0.533; H 2.501 -0.528 -0.547; H 2.306 1.087 0.170; H 1.880 0.819 -1.527"}}, {"species": "NiPr2", "name": "diisopropylaminyl radical", "formula": "C6H14N", "smiles": "CC(C)[N]C(C)C", "spin": "doublet", "⟨S²⟩_in_ωB97M-V": 0.754}], "run_times": ["search over shapes, conformers and spins, with the learned potential OrbMol-v2, 3 runs (9 to 30 atoms): 27 to 417 s each on 4 vCPUs (AMD EPYC).", "PBE0-D3(BJ) relaxations and vibrations, in the DFT code (30 atoms): 288 s on 16 vCPUs (AMD EPYC).", "single points in four functionals, with PBE0's charges and bond orders, in the DFT code (30 atoms): 136 s on 16 vCPUs (AMD EPYC).", "PBE0-D3(BJ) relaxations and vibrations, in the DFT code (9 atoms): 87 s on 4 vCPUs (AMD EPYC).", "single points in four functionals, with PBE0's charges and bond orders, in the DFT code (9 atoms): 61 s on 4 vCPUs (AMD EPYC).", "PBE0-D3(BJ) relaxations and vibrations, in the DFT code (21 atoms): 71 s on 8 vCPUs (AMD EPYC).", "single points in four functionals, with PBE0's charges and bond orders, in the DFT code (21 atoms): 65 s on 8 vCPUs (AMD EPYC).", "CCSD(T) in a triple-zeta basis, and MP2 in a quadruple-zeta one, in the DFT code (30 atoms): 50 s on one H200.", "CCSD(T) in a triple-zeta basis, and MP2 in a quadruple-zeta one, in the DFT code (9 atoms): 42 s on 8 vCPUs (AMD EPYC).", "CCSD(T) in a triple-zeta basis, and MP2 in a quadruple-zeta one, in the DFT code, in which at least one calculation stopped for want of memory (21 atoms): 104 s on 16 vCPUs (AMD EPYC).", "CCSD(T) in a triple-zeta basis, and MP2 in a quadruple-zeta one, in the DFT code (21 atoms): 586 s on 32 vCPUs (AMD EPYC).", "PBE0-D3(BJ) single points of the two unrelaxed fragments, in the DFT code (21 atoms): 10 s on 8 vCPUs (AMD EPYC)."]}